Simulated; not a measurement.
{"formula": "CsRuS2", "space_group": "C2/m", "property": "relaxed structure and formation energy", "method": {"name": "r²SCAN+rVV10", "program": "dft", "known_error": "On compounds with a large volume per atom in our tests, it missed measured formation enthalpies by 0.06 eV per atom and volumes by 1.7% on average. Its competing phases and elements may have used any of our builds. Put on one zero, their energies agreed within 0.13 meV per atom in nine of ten, but about one magnetic run in fifty ended in another state."}, "notes": ["A learned potential took the relaxation's first steps, and DFT finished it. No distortion of lower symmetry was looked for, except any that an order of spins or orbitals brings, so the crystal may be unstable against one.", "The hull is built from a list of measured and predicted phases of these elements, in the same method. Most of those were relaxed by a learned potential and then loosely by DFT, which in a few left the potential's cell as it was.", "In our tests the cohesive energies of 22 transition metals missed by 0.4 eV per atom on average, and a compound carries its elements' errors in proportion.", "A label such as S1 counts that element's sites, in the structure's order.", "The formation energy is relative to bcc Cs, hcp Ru and orthorhombic S₈.", "The calculation leaves out spin–orbit coupling, which is strong on Ru, and can change or remove the moments, and with them the order and any gap.", "r²SCAN+rVV10 can choose the wrong magnetic order, or give one to a crystal that really has none."], "caution": "Some of these results are doubtful; see the notes after them.", "values": {"formation_energy_eV_per_atom": -0.83, "energy_above_hull_meV_per_atom": 66, "cohesive_energy_eV_per_atom": 4.24, "band_gap_eV": 0.29, "gap_is_direct": true, "least_direct_gap_eV": 0.29, "density_g_per_cm3": 4.53, "volume_Å3_per_atom": 27.32, "magnetic_order": "antiferromagnetic", "kind_of_order_is_decided_in_this_method": true, "net_moment_μB_per_formula_unit": 0.0, "dimensions_of_bonding": 3, "is_polar": false, "nearest_neighbours_Å": {"Ru–S": 2.25, "Cs–S": 3.43}, "neighbours": {"Cs": "9 S at 3.43 to 3.83 Å", "Ru": "4 S (2 at 2.25 and 2 at 2.26 Å) and 2 Ru at 2.70 and 2.71 Å [RuS₄ tetrahedron]", "S1": "2 Ru at 2.26 Å (74° apart) and 4 Cs (1 at 3.43, 2 at 3.46 and 1 at 3.60 Å)", "S2": "2 Ru at 2.25 Å (74° apart) and 5 Cs (2 at 3.71, 2 at 3.80 and 1 at 3.83 Å)"}, "shortest_distances_of_other_pairs_Å": {"Cs–Cs": 3.92}, "lowest_mixture_of_other_formulas": [{"formula": "RuS2", "space_group": "Pa-3", "share_of_atoms": 0.45, "formation_energy_eV_per_atom": -0.74, "structure_is_from": "the Materials Project"}, {"formula": "Cs2S", "space_group": "Pnma", "share_of_atoms": 0.3, "formation_energy_eV_per_atom": -1.279, "structure_is_from": "the Materials Project"}, {"formula": "CsRu2S2", "space_group": "I4/mmm", "share_of_atoms": 0.25, "formation_energy_eV_per_atom": -0.718, "structure_is_from": "Alexandria"}], "energy_above_that_mixture_meV_per_atom": 66}, "structure": {"cell": {"a": 12.749, "b": 5.409, "c": 7.022, "beta": 115.51}, "sites": [["Cs", "4i", 0.1702, 0, 0.6352], ["Ru", "4g", 0, 0.2501, 0], ["S", "4i", 0.1568, 0, 0.1122], ["S", "4i", 0.4907, 0, 0.7367]], "relaxed_in": "r²SCAN+rVV10", "before_relaxation": {"source": "a calculated one, made by putting other elements into a structure from the Materials Project or the Crystallography Open Database and relaxing it with the learned potential PET-OMat", "space_group": "C2/c", "cell": {"a": 7.711, "b": 12.286, "c": 5.491, "beta": 110.88}, "sites": [["Cs", "4e", 0, 0.1464, 0.25], ["Ru", "4e", 0, 0.5007, 0.25], ["S", "8f", 0.1777, 0.3978, 0.0903]]}}, "notes_on_the_results": {"notes": ["The crystal's relaxation began in space group C2/c with 8 atoms in the primitive cell, and didn't keep that symmetry.", "Through its 4 S, Ru shares edges with 2 Ru. That count leaves out Cs.", "Another structure of this formula, one built by analogy with a form of CsFeS₂, in space group Immm, lies 2 meV per atom above the crystal, which counts as a tie, and its volume is about 3% larger.", "The band gap is direct, at a point near k = (0.07, 0.48, −0.51). The conduction bands are as low at the zone-boundary point k = (0.5, 0.5, −0.5), to within 0.01 eV. Here k is in the reciprocal axes of the conventional cell.", "Calculated moments can open a gap as narrow as this crystal's in one that is really a metal, as r²SCAN's do in TaSe₂, though a real gap may also be wider."]}, "run_times": {"relaxation_and_ground_state": ["r²SCAN+rVV10 single point, 9 runs (8 atoms): from 7 s (175 k-points, light settings) to 19 s (45 k-points, spin-polarised) on 4 vCPUs (AMD EPYC), summing to 99 s.", "r²SCAN+rVV10 single point, 27 runs: from 7 s to 37 s (both of those: 8 atoms, 175 k-points, spin-polarised, light settings) on 16 vCPUs, summing to 6.8 min.", "r²SCAN+rVV10 relaxation, 14 runs: from 9 s (8 atoms, 200 k-points, 6 steps) to 54 s (16 atoms, 112 k-points, 11 steps) on 16 vCPUs (AMD EPYC), summing to 6.3 min.", "r²SCAN+rVV10 single point with band energies, 3 runs (8 atoms, 210 k-points, spin-polarised): from 16 s (bands at 45 k-points) to 28 s (bands at 316 k-points) on 16 vCPUs (AMD EPYC), summing to 62 s.", "Together these used 3.9 vCPU-hours."]}}